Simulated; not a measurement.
{"formula": "LaTa3O9", "space_group": "P2_1/m", "property": "Seebeck coefficient against doping and temperature", "of": {"carriers": "holes"}, "method": {"name": "Boltzmann equation at a constant relaxation time, on r²SCAN's bands with spin–orbit coupling", "program": "The DFT code and BoltzTraP2 26.3.1", "known_error": "In our only tests with gaps over 1 eV in r²SCAN, on three oxides and TiCoSb, whose gaps reach 2.2 eV, it fell short of all 14 measured coefficients, typically by a third. Our checks add no k-points between the lines that a note describes, so a value can occasionally be off by several times what they show, above all where many bands cross near an edge, as in a supercell."}, "notes": ["Each mass is that of one parabolic band with as many holes and the same conductivity or Seebeck coefficient.", "The values without an axis are for grains of all orientations side by side. In so low a symmetry the axes are the conductivity's principal ones, which are found anew at each doping and temperature.", "While one sign of carrier conducts, the coefficient depends on how the relaxation time changes with energy, and not on its length. The second set of values has scattering in proportion to the density of states, which in doped crystals missed measurements by more, nearly always falling short, and sometimes had the wrong sign.", "Doping only moves the Fermi level in the static crystal's bands, which is crude at 10²¹ per cm³. Phonon drag and polarons are left out, and whether the crystal can be so doped or so heated isn't calculated.", "The remaining notes are on the crystal's structure and ground state.", "In a wide-gap oxide of Ti, V, Nb, Ta, Mo or W, the gap in r²SCAN is typically 0 to 15% below the measured edge of absorption, by our tests."], "caution": "Some of these results are doubtful; see the notes after them.", "structure": {"cell": {"a": 5.489, "b": 7.6, "c": 8.212, "beta": 92.32}, "sites": [["La", "2e", 0.0332, 0.25, 0.4348], ["Ta", "2a", 0, 0, 0], ["Ta", "4f", 0.4751, 0.0068, 0.6999], ["O", "2e", 0.0785, 0.25, 0.9875], ["O", "2e", 0.3637, 0.25, 0.6641], ["O", "2e", 0.449, 0.25, 0.3121], ["O", "4f", 0.1595, 0.5504, 0.7888], ["O", "4f", 0.27, 0.535, 0.4682], ["O", "4f", 0.3126, 0.5449, 0.1237]], "relaxed_in": "r²SCAN", "starting_structure": "a calculated one from the Alexandria database"}, "values": {"net_doping_per_cm3": [1e+18, 1e+19, 1e+20, 1e+21], "seebeck_coefficient_microvolt_per_K": {"300 K": [766, 567, 369, 174], "600 K": [833, 635, 437, 240], "900 K": [868, 670, 472, 274]}, "seebeck_coefficient_with_scattering_by_density_of_states_microvolt_per_K": {"300 K": [734, 536, 337, 142], "600 K": [817, 618, 420, 226], "900 K": [866, 668, 470, 274]}, "seebeck_coefficient_by_axis_microvolt_per_K": {"best conducting": {"300 K": [781, 583, 385, 191], "600 K": [852, 654, 455, 258], "900 K": [884, 686, 488, 289]}, "second": {"300 K": [743, 544, 346, 145], "600 K": [792, 593, 395, 194], "900 K": [822, 624, 425, 226]}, "third": {"300 K": [800, 602, 404, 218], "600 K": [869, 671, 472, 274], "900 K": [894, 696, 497, 298]}}, "conductivity_over_relaxation_time_1e18_per_ohm_m_s": {"300 K": [0.0057, 0.057, 0.56, 5.0], "600 K": [0.0036, 0.036, 0.36, 3.4], "900 K": [0.0028, 0.028, 0.28, 2.6]}, "conductivity_over_relaxation_time_by_axis_1e18_per_ohm_m_s": {"best conducting": {"300 K": [0.0088, 0.088, 0.88, 8.2], "600 K": [0.0065, 0.065, 0.64, 6.2], "900 K": [0.0054, 0.054, 0.54, 5.2]}, "second": {"300 K": [0.0073, 0.073, 0.72, 6.1], "600 K": [0.0036, 0.036, 0.35, 3.1], "900 K": [0.0022, 0.022, 0.22, 2.0]}, "third": {"300 K": [0.00091, 0.0091, 0.091, 0.86], "600 K": [0.0008, 0.008, 0.08, 0.78], "900 K": [0.0007, 0.007, 0.07, 0.69]}}, "fermi_level_below_the_valence_band_top_eV": {"300 K": [-0.18, -0.12, -0.06, 0.01], "600 K": [-0.41, -0.29, -0.17, -0.05], "900 K": [-0.66, -0.48, -0.3, -0.12]}, "conductivity_mass_in_electron_masses": {"300 K": [4.9, 5.0, 5.0, 5.6], "600 K": [7.8, 7.8, 7.9, 8.4], "900 K": [10, 10, 10, 11]}, "seebeck_mass_in_electron_masses": {"300 K": [8.2, 8.2, 8.2, 7.6], "600 K": [6.9, 6.9, 6.9, 6.7], "900 K": [6.1, 6.1, 6.1, 5.9]}, "highest_power_factor_over_relaxation_time_1e10_W_per_m_K2_s": {"300 K": 15, "600 K": 19, "900 K": 20}, "doping_at_that_power_factor_per_cm3": {"300 K": 9e+20, "600 K": 1e+21, "900 K": 1e+21}, "seebeck_coefficient_at_that_power_factor_microvolt_per_K": {"300 K": 187, "600 K": 240, "900 K": 274}, "gap_of_these_bands_eV": 3.63}, "ground_state": {"method": "r²SCAN", "program": "dft", "energy_above_hull_meV_per_atom": 0, "magnetic_order": "none"}, "notes_on_the_results": {"notes": ["The bands have a gap of 3.63 eV, against a gap of 3.67 eV without spin–orbit coupling. r²SCAN puts empty f bands too low and filled ones too high, so these results would be unreliable if the narrow f bands of La lay near a band edge, which this calculation doesn't tell.", "Within 0.3 eV of their top, the valence bands have maxima at a point near k = (0.19, 0.31, −0.19) (4 valleys), at a point near k = (0.13, 0.29, −0.4) (2 valleys, 0.08 eV lower), at the zone-boundary point k = (0.5, 0, −0.5) (one valley, 0.09 eV lower), at a point near k = (0.11, 0.12, 0.12) (2 valleys, 0.14 eV lower) and further off at other points. Here k is in the reciprocal axes of the conventional cell. Valleys with a barrier of under 15 meV between them count as one. Where two bands cross, the interpolation can make the crossing look like a valley.", "The sums count the calculated bands' states within 1.2 eV of the band edges, with BoltzTraP2's limit on the Fermi function's argument (fd._FD_XMAX) set to 60. For the second set, our script finds the mean squared velocity at each energy in bins of 0.005 meV, on up to eight randomly shifted k-meshes.", "BoltzTraP2 interpolated the bands from 1,533 k-points that symmetry leaves distinct, and misses further points near the edges by about 1 meV. The crystal's lattice planes lie up to 8.2 Å apart, so each k-point near a band edge was put on a line of 16 across the zone, at right angles to those planes. As a check, the sums were repeated with lines of half as many, and with a Fourier series that is smoother from one line to the next, each time with other random shifts. That changes the given tables of Seebeck coefficients and conductivities by 4% or less, with a coefficient's size taken as at least 86 μV/K and at most 500.", "The highest power factor is sought among the dopings of 10¹⁷ to 10²¹ per cm³ that give the coefficient the carriers' own sign, and leave the Fermi level within 0.5 eV of the gap. At 600 and 900 K it is still rising at one of those limits."]}, "run_times": {"this_property": ["r²SCAN+SOC single point with band energies, 4 runs (26 atoms, 24 k-points): from 29 s (bands at 38 k-points) to 57 s (bands at 95 k-points) on 16 vCPUs (AMD EPYC), summing to 3.3 min.", "r²SCAN+SOC single point with band energies, 7 runs (26 atoms, 24 k-points): from 2.0 min to 6.0 min (both of those: bands at 181 k-points) on 16 vCPUs (Intel Xeon), summing to 25 min.", "BoltzTraP2, band interpolation and Boltzmann transport, 3 runs (26 atoms, 23 bands): from 32 s (772 irreducible k-points) to 40 s (1,533 irreducible k-points) on 4 vCPUs (AMD EPYC), summing to 1.8 min.", "BoltzTraP2, band interpolation and search for valleys (26 atoms, 23 bands, 270 irreducible k-points): 3 s on 4 vCPUs (AMD EPYC).", "Together these used 7.6 vCPU-hours."]}}